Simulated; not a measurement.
{"series": "A metal's adatom takes a ligand from the terrace and desorbs (the element that it takes: Br; the atoms of that element that it already has: 2; its other ligands, which are O atoms: 0; the atoms of that element on the cell's terrace: 4)", "what_changes": "the metal and its face", "about": "These values are gathered from the members' own records, and the series may have further members that aren't given here. A pair of members is compared in the methods that have both. The methods disagree on it if two put it in opposite orders, each by more than any stated margin, and it's otherwise too close to tell if one is within that margin. Signs are counted likewise. A percentage is null where the mean size is within the margin. Agreement between methods doesn't show that they're right.", "quantities": [{"quantity": "the barrier to the ligand's uptake, from the lowest earlier minimum, in eV", "methods_and_checks": [{"for": ["Al on Al(111)", "Al on RuAl(110)", "Ir on Ir(111)", "Mo on Mo(110)", "Nb on Nb(110)", "Re on Re(0001)", "Ta on Ta(110)", "W on W(110)"], "about": "Plane-wave PAW DFT on slabs in the DFT code, with no zero-point terms. A learned potential proposed the structures, r²SCAN+rVV10 converged them, and any other method is a single point on those. This sort of step hasn't been checked against measurements. In a related check of 14 measured bonds of H, O, Cl and I atoms to metals, r²SCAN+rVV10 overbound by a mean 12% (28% in the four with a halogen), where RPBE erred by 5%. RPBE has no dispersion term, so can put a state that dispersion binds, as it does a large adsorbed molecule, far too high. The methods' agreement is therefore also counted without it. Each member's path starts from just one arrangement. So a difference of several tenths of an eV, or as much as a barrier itself, may only reflect the side from which the ligand comes, or a missed path."}, {"for": ["Rh on Rh(111)", "Ti on Ti(0001)"], "about": "Plane-wave PAW DFT on slabs in the DFT code, with no zero-point terms. A learned potential proposed the structures, r²SCAN+rVV10 converged them, and any other method is a single point on those. This sort of step hasn't been checked against measurements. In a related check of 14 measured bonds of H, O, Cl and I atoms to metals, r²SCAN+rVV10 overbound by a mean 12% (28% in the four with a halogen), where RPBE erred by 5%. The methods' agreement is therefore also counted without them. Each member's path starts from just one arrangement. So a difference of several tenths of an eV, or as much as a barrier itself, may only reflect the side from which the ligand comes, or a missed path."}], "members": [{"member": "Al on Al(111)", "r²SCAN+rVV10": 0.04, "rev-vdW-DF2": 0.01, "RPBE": 0.02}, {"member": "Al on RuAl(110)", "note": "Its own record lists a doubt.", "r²SCAN+rVV10": 0.09, "rev-vdW-DF2": 0.13, "RPBE": 0.2}, {"member": "Ir on Ir(111)", "note": "Its own record lists a doubt. The barrier's saddle is that of the approach across the terrace, with the new bond's atoms still 3.7 Å apart. The barrier counts from before a move of 1.7 Å to the path's start, whose own saddle wasn't located.", "r²SCAN+rVV10": 0.15, "rev-vdW-DF2": 0.13, "RPBE": 0.12}, {"member": "Mo on Mo(110)", "note": "Another ligand's bond also changes on the way, so the path isn't that of this uptake alone."}, {"member": "Nb on Nb(110)", "note": "Its own record lists a doubt. It counts from a form of the surface 0.11 eV below the prepared one. One of its adsorbed product's ligands still sits in a hollow of the terrace.", "r²SCAN+rVV10": 0.44, "rev-vdW-DF2": 0.37, "RPBE": 0.35}, {"member": "Re on Re(0001)", "note": "Another ligand's bond also changes on the way, so the path isn't that of this uptake alone."}, {"member": "Rh on Rh(111)", "note": "Its own record lists a doubt. Its path ends 0.24 eV above the lowest adsorbed product found.", "r²SCAN+rVV10": 0.2, "rev-vdW-DF2": 0.16, "RPBE": 0.17}, {"member": "Ta on Ta(110)", "note": "Its own record lists a doubt. Its path ends 0.33 eV above the lowest adsorbed product found.", "r²SCAN+rVV10": 0.65, "rev-vdW-DF2": 0.71, "RPBE": 1.07}, {"member": "Ti on Ti(0001)", "note": "Its own record lists a doubt. It counts from a form of the surface 0.14 eV below the prepared one. One of its adsorbed product's ligands still sits in a hollow of the terrace.", "r²SCAN+rVV10": 0.2, "rev-vdW-DF2": 0.26, "RPBE": 0.27}, {"member": "W on W(110)", "note": "Its own record lists a doubt.", "r²SCAN+rVV10": 1.19, "rev-vdW-DF2": 1.08, "RPBE": 0.96}], "agreement": {"margin": 0.03, "rev-vdW-DF2 against r²SCAN+rVV10": {"on_each_member's_sign": {"agree": 7, "disagree": 0, "too_close_to_tell": 1}, "on_each_pair's_order": {"agree": 24, "disagree": 0, "too_close_to_tell": 4}, "mean_difference": -0.0137, "mean_absolute_difference_as_percent_of_the_mean_size": 14.5, "mean_absolute_difference_in_changes_between_members_as_percent_of_their_mean_size": 17.8}, "RPBE against r²SCAN+rVV10": {"on_each_member's_sign": {"agree": 7, "disagree": 0, "too_close_to_tell": 1}, "on_each_pair's_order": {"agree": 24, "disagree": 2, "too_close_to_tell": 2}, "mean_difference": 0.025, "mean_absolute_difference_as_percent_of_the_mean_size": 33.8, "mean_absolute_difference_in_changes_between_members_as_percent_of_their_mean_size": 50.0}}}, {"quantity": "the reaction energy of the ligand's uptake, to the lowest adsorbed product found, in eV", "methods_and_checks": [{"for": ["Al on Al(111)", "Al on RuAl(110)", "Ir on Ir(111)", "Mo on Mo(110)", "Nb on Nb(110)", "Re on Re(0001)", "Ta on Ta(110)", "W on W(110)"], "about": "Plane-wave PAW DFT on slabs in the DFT code, with no zero-point terms. A learned potential proposed the structures, r²SCAN+rVV10 converged them, and any other method is a single point on those. This sort of step hasn't been checked against measurements. In a related check of 14 measured bonds of H, O, Cl and I atoms to metals, r²SCAN+rVV10 overbound by a mean 12% (28% in the four with a halogen), where RPBE erred by 5%. RPBE has no dispersion term, so can put a state that dispersion binds, as it does a large adsorbed molecule, far too high. The methods' agreement is therefore also counted without it."}, {"for": ["Rh on Rh(111)", "Ti on Ti(0001)"], "about": "Plane-wave PAW DFT on slabs in the DFT code, with no zero-point terms. A learned potential proposed the structures, r²SCAN+rVV10 converged them, and any other method is a single point on those. This sort of step hasn't been checked against measurements. In a related check of 14 measured bonds of H, O, Cl and I atoms to metals, r²SCAN+rVV10 overbound by a mean 12% (28% in the four with a halogen), where RPBE erred by 5%. The methods' agreement is therefore also counted without them."}], "members": [{"member": "Al on Al(111)", "r²SCAN+rVV10": -0.34, "rev-vdW-DF2": -0.32, "RPBE": -0.3}, {"member": "Al on RuAl(110)", "note": "Its own record lists a doubt.", "r²SCAN+rVV10": -0.01, "rev-vdW-DF2": -0.08, "RPBE": -0.04}, {"member": "Ir on Ir(111)", "note": "Its own record lists a doubt. r²SCAN+rVV10 chose that product, and in RPBE the path's end is lower.", "r²SCAN+rVV10": -0.08, "rev-vdW-DF2": -0.04}, {"member": "Mo on Mo(110)", "note": "Its own record lists a doubt.", "r²SCAN+rVV10": 0.34, "rev-vdW-DF2": 0.41, "RPBE": 0.5}, {"member": "Nb on Nb(110)", "note": "Its own record lists a doubt. It counts from a form of the surface 0.11 eV below the prepared one. One of its adsorbed product's ligands still sits in a hollow of the terrace.", "rev-vdW-DF2": 0.23}, {"member": "Re on Re(0001)", "note": "Its own record lists a doubt.", "r²SCAN+rVV10": 0.7, "rev-vdW-DF2": 0.63, "RPBE": 0.42}, {"member": "Rh on Rh(111)", "note": "Its own record lists a doubt.", "r²SCAN+rVV10": -0.14, "rev-vdW-DF2": -0.19, "RPBE": -0.18}, {"member": "Ta on Ta(110)", "note": "Its own record lists a doubt.", "r²SCAN+rVV10": 0.26, "rev-vdW-DF2": 0.32, "RPBE": 0.58}, {"member": "Ti on Ti(0001)", "note": "Its own record lists a doubt. It counts from a form of the surface 0.14 eV below the prepared one. One of its adsorbed product's ligands still sits in a hollow of the terrace.", "r²SCAN+rVV10": 0.08, "rev-vdW-DF2": 0.15, "RPBE": 0.08}, {"member": "W on W(110)", "note": "Its own record lists a doubt.", "r²SCAN+rVV10": 0.93, "rev-vdW-DF2": 0.84, "RPBE": 0.57}]}, {"quantity": "the desorption energy of the lowest adsorbed product found, in eV", "methods_and_checks": [{"for": ["Al on Al(111)", "Al on RuAl(110)", "Ir on Ir(111)", "Mo on Mo(110)", "Nb on Nb(110)", "Re on Re(0001)", "Ta on Ta(110)", "W on W(110)"], "about": "Plane-wave PAW DFT on slabs in the DFT code, with no zero-point terms. A learned potential proposed the structures, r²SCAN+rVV10 converged them, and any other method is a single point on those. This sort of step hasn't been checked against measurements. In a related check of 14 measured bonds of H, O, Cl and I atoms to metals, r²SCAN+rVV10 overbound by a mean 12% (28% in the four with a halogen), where RPBE erred by 5%. RPBE has no dispersion term, so can put a state that dispersion binds, as it does a large adsorbed molecule, far too high. The methods' agreement is therefore also counted without it."}, {"for": ["Rh on Rh(111)", "Ti on Ti(0001)"], "about": "Plane-wave PAW DFT on slabs in the DFT code, with no zero-point terms. A learned potential proposed the structures, r²SCAN+rVV10 converged them, and any other method is a single point on those. This sort of step hasn't been checked against measurements. In a related check of 14 measured bonds of H, O, Cl and I atoms to metals, r²SCAN+rVV10 overbound by a mean 12% (28% in the four with a halogen), where RPBE erred by 5%. The methods' agreement is therefore also counted without them."}], "members": [{"member": "Al on Al(111)", "r²SCAN+rVV10": 1.41, "rev-vdW-DF2": 1.48, "RPBE": 0.3}, {"member": "Al on RuAl(110)", "note": "Its own record lists a doubt.", "r²SCAN+rVV10": 2.91, "rev-vdW-DF2": 2.63, "RPBE": 1.08}, {"member": "Ir on Ir(111)", "note": "Its own record lists a doubt. r²SCAN+rVV10 chose that product, and in RPBE the path's end is lower.", "r²SCAN+rVV10": 5.05, "rev-vdW-DF2": 4.68}, {"member": "Mo on Mo(110)", "note": "Its own record lists a doubt.", "r²SCAN+rVV10": 6.01, "rev-vdW-DF2": 5.97, "RPBE": 3.8}, {"member": "Nb on Nb(110)", "note": "Its own record lists a doubt. One of its adsorbed product's ligands still sits in a hollow of the terrace.", "r²SCAN+rVV10": 5.75, "rev-vdW-DF2": 5.45, "RPBE": 3.33}, {"member": "Re on Re(0001)", "note": "Its own record lists a doubt.", "r²SCAN+rVV10": 5.87, "rev-vdW-DF2": 5.91, "RPBE": 3.84}, {"member": "Rh on Rh(111)", "note": "Its own record lists a doubt.", "r²SCAN+rVV10": 5.53, "rev-vdW-DF2": 5.18, "RPBE": 2.89}, {"member": "Ta on Ta(110)", "note": "Its own record lists a doubt.", "r²SCAN+rVV10": 5.62, "rev-vdW-DF2": 5.32, "RPBE": 3.31}, {"member": "Ti on Ti(0001)", "note": "Its own record lists a doubt. One of its adsorbed product's ligands still sits in a hollow of the terrace.", "r²SCAN+rVV10": 5.23, "rev-vdW-DF2": 5.41, "RPBE": 3.51}, {"member": "W on W(110)", "note": "Its own record lists a doubt.", "r²SCAN+rVV10": 6.0, "rev-vdW-DF2": 5.98, "RPBE": 4.19}]}, {"quantity": "the reaction energy, to the product in the gas, in eV", "methods_and_checks": [{"for": ["Al on Al(111)", "Al on RuAl(110)", "Ir on Ir(111)", "Mo on Mo(110)", "Nb on Nb(110)", "Re on Re(0001)", "Ta on Ta(110)", "W on W(110)"], "about": "Plane-wave PAW DFT on slabs in the DFT code, with no zero-point terms. A learned potential proposed the structures, r²SCAN+rVV10 converged them, and any other method is a single point on those. This sort of step hasn't been checked against measurements. In a related check of 14 measured bonds of H, O, Cl and I atoms to metals, r²SCAN+rVV10 overbound by a mean 12% (28% in the four with a halogen), where RPBE erred by 5%. RPBE has no dispersion term, so can put a state that dispersion binds, as it does a large adsorbed molecule, far too high. The methods' agreement is therefore also counted without it."}, {"for": ["Rh on Rh(111)", "Ti on Ti(0001)"], "about": "Plane-wave PAW DFT on slabs in the DFT code, with no zero-point terms. A learned potential proposed the structures, r²SCAN+rVV10 converged them, and any other method is a single point on those. This sort of step hasn't been checked against measurements. In a related check of 14 measured bonds of H, O, Cl and I atoms to metals, r²SCAN+rVV10 overbound by a mean 12% (28% in the four with a halogen), where RPBE erred by 5%. The methods' agreement is therefore also counted without them."}], "members": [{"member": "Al on Al(111)", "r²SCAN+rVV10": 1.07, "rev-vdW-DF2": 1.16, "RPBE": 0.0}, {"member": "Al on RuAl(110)", "note": "Its own record lists a doubt.", "r²SCAN+rVV10": 2.9, "rev-vdW-DF2": 2.55, "RPBE": 1.04}, {"member": "Ir on Ir(111)", "note": "Its own record lists a doubt.", "r²SCAN+rVV10": 4.97, "rev-vdW-DF2": 4.64, "RPBE": 2.65}, {"member": "Mo on Mo(110)", "note": "Its own record lists a doubt.", "r²SCAN+rVV10": 6.35, "rev-vdW-DF2": 6.38, "RPBE": 4.3}, {"member": "Nb on Nb(110)", "note": "Its own record lists a doubt. It counts from a form of the surface 0.11 eV below the prepared one. One of its adsorbed product's ligands still sits in a hollow of the terrace.", "r²SCAN+rVV10": 6.04, "rev-vdW-DF2": 5.69, "RPBE": 3.61}, {"member": "Re on Re(0001)", "note": "Its own record lists a doubt.", "r²SCAN+rVV10": 6.57, "rev-vdW-DF2": 6.54, "RPBE": 4.26}, {"member": "Rh on Rh(111)", "note": "Its own record lists a doubt.", "r²SCAN+rVV10": 5.4, "rev-vdW-DF2": 4.99, "RPBE": 2.71}, {"member": "Ta on Ta(110)", "note": "Its own record lists a doubt.", "r²SCAN+rVV10": 5.87, "rev-vdW-DF2": 5.64, "RPBE": 3.89}, {"member": "Ti on Ti(0001)", "note": "Its own record lists a doubt. It counts from a form of the surface 0.14 eV below the prepared one. One of its adsorbed product's ligands still sits in a hollow of the terrace.", "r²SCAN+rVV10": 5.31, "rev-vdW-DF2": 5.56, "RPBE": 3.58}, {"member": "W on W(110)", "note": "Its own record lists a doubt.", "r²SCAN+rVV10": 6.93, "rev-vdW-DF2": 6.83, "RPBE": 4.76}], "agreement": {"margin": 0.03, "all methods but RPBE": {"on_each_member's_sign": {"agree": 10, "disagree": 0}, "on_each_pair's_order": {"agree": 44, "disagree": 1}}, "all methods": {"on_each_member's_sign": {"agree": 9, "disagree": 0, "too_close_to_tell": 1}, "on_each_pair's_order": {"agree": 41, "disagree": 3, "too_close_to_tell": 1}}, "rev-vdW-DF2 against r²SCAN+rVV10": {"on_each_member's_sign": {"agree": 10, "disagree": 0}, "on_each_pair's_order": {"agree": 44, "disagree": 1}, "mean_difference": -0.143, "mean_absolute_difference_as_percent_of_the_mean_size": 4.2, "mean_absolute_difference_in_changes_between_members_as_percent_of_their_mean_size": 13.6}, "RPBE against r²SCAN+rVV10": {"on_each_member's_sign": {"agree": 9, "disagree": 0, "too_close_to_tell": 1}, "on_each_pair's_order": {"agree": 41, "disagree": 3, "too_close_to_tell": 1}, "mean_difference": -2.06, "mean_absolute_difference_as_percent_of_the_mean_size": 40.1, "mean_absolute_difference_in_changes_between_members_as_percent_of_their_mean_size": 26.0}}}]}